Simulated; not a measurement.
{"formula": "Zr2MnFe", "space_group": "P4/mmm", "property": "orbital make-up of the electronic states", "method": {"name": "r²SCAN, with Löwdin's projections of the states", "program": "our DFT code", "known_error": "In our tests on 61 crystals, our DFT code and VASP agreed within 0.05 eV on a centre and 1 point on a share nine times in ten, but another choice of orbitals often changes a share by 10 to 60% of itself, and typically moves a centre by 0.1 eV, or by 0.3 for an early metal's d and 0.7 for a metal's p."}, "notes": ["Our DFT code projects the states on free atoms' orbitals, made orthogonal by Löwdin's method, and our own script averages over energy, so counts and shares are approximate.", "A shell's centre is the mean energy of the middle 80% of its filled states, over all its element's atoms, and its marks are the means around their 10% and 90% points. Its count includes its share of the bonds, so a formally empty shell has one too.", "Energies are from the Fermi level, and states are counted down to −12 eV, or −17 for Zr 4d. A shell may have gaps between its marks, so its centre is a mean and needn't be a level. Weight in a distant band can pull a mark far out, and the centre too.", "Densities of states are of both spins, and are converged to about 5%, except beside narrow peaks and in dips. Those at the Fermi level are averaged over about 0.1 eV, so beside a steep edge they take in its tail.", "The rest of the states lies in shells that aren't named, such as most elements' outer s, or in no orbital, as between the atoms. Most metals' empty p shells aren't projected on, so their neighbours' counts and shares take in part of that weight.", "The remaining notes are on the crystal's structure and ground state.", "r²SCAN puts the magnetic metals Cr, Fe and Co too low in energy beside many of their compounds, so one that has been made can seem unstable, most of all where that element is among its competing phases.", "r²SCAN can give a metal moments that are too large, or that the real one lacks, and can choose the wrong order."], "structure": {"cell": {"a": 4.652, "c": 3.287}, "sites": [["Zr", "2e", 0, 0.5, 0.5], ["Mn", "1a", 0, 0, 0], ["Fe", "1c", 0.5, 0.5, 0]], "relaxed_in": "r²SCAN", "starting_structure": "a calculated one from the Alexandria database"}, "values": {"filled_shells": {"Zr 4d": {"electrons_per_atom": 3.2, "centre_eV": -1.97, "lower_mark_eV": -3.7, "upper_mark_eV": -0.4}, "Mn 3d": {"electrons_per_atom": 5.6, "centre_eV": -2.73, "lower_mark_eV": -3.7, "upper_mark_eV": -0.8}, "Fe 3d": {"electrons_per_atom": 6.8, "centre_eV": -2.01, "lower_mark_eV": -3.3, "upper_mark_eV": -0.4}}, "states_at_the_fermi_level_per_eV_per_atom": 1.16, "mean_states_per_eV_per_atom_in_ranges_from_the_fermi_level": {"−1.5 to 0 eV": 1.08, "−0.3 to 0 eV": 1.17, "0 to 0.3 eV": 1.21, "0 to 1.5 eV": 0.89}, "shares_at_the_fermi_level_percent": {"Zr 4d": 36, "Mn 3d": 26, "Fe 3d": 18, "the rest": 20}, "states_at_the_fermi_level_per_eV_per_atom_of_its_element": {"Zr 4d": 0.85, "Mn 3d": 1.22, "Fe 3d": 0.82}}, "ground_state": {"method": "r²SCAN", "program": "our DFT code", "energy_above_hull_meV_per_atom": 138, "magnetic_order": "ferrimagnetic"}, "notes_on_the_results": {"notes": ["Within 1.5 eV of the Fermi level the density of states, per eV and atom and averaged over about 0.1 eV, is highest (1.41) at −0.45 eV. It stays above half of that from −1.63 to +0.62 eV, which reaches beyond those 1.5 eV. Within 1.5 eV of the Fermi level it is lowest (0.46) at +1.45 eV.", "The remaining notes are on the crystal's structure and ground state.", "Another structure of this formula, one built by analogy with a form of Zr₂TcFe, in space group Fm-3m, lies 13 meV per atom below the crystal."]}, "run_times": {"this_property": ["Our DFT code, r²SCAN single point with density of states (4 atoms, 704 k-points, 3,920-point k-mesh for the density of states, spin-polarised): 94 s on 4 vCPUs (Intel Xeon)."]}}